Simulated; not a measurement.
{"formula": "TlAsSe2", "space_group": "P2_1/c", "property": "the band gap as a Kohn–Sham gap plus an explicit derivative discontinuity", "method": {"name": "the GLLB-SC potential, starting from the crystal as relaxed in r²SCAN+rVV10", "program": "GPAW 26.7.0", "run_in": "GLLB-SC", "in_general": "Kuisma and colleagues' potential (2010) models exact exchange, and jumps when an electron is added. It runs self-consistently on the ground state's structure, in any antiferromagnetic order, without spin–orbit coupling. Against measured gaps (Tran and Blaha's list, 2017), at measured cells, ours err by 0.35 eV without bias for 29 common s–p semiconductors. They average 0.8 eV too high for 19 wide-gap insulators, and 0.9 too low for four copper(I) compounds. GPAW gives the levels and the discontinuity, and our own scripts find the band edges. Any check in JDFTx uses pseudopotentials from an atomic solver of our own, since it can't read GPAW's files."}, "values": {"band_gap_in_GLLB-SC_in_eV": 1.75, "excess_of_the_least_direct_gap_over_the_band_gap_in_GLLB-SC_in_eV": 0}, "structure": {"cell": {"a": 6.258, "b": 23.682, "c": 12.416, "beta": 107.32}, "sites": [["Tl", "4e", 0.0546, 0.1796, 0.2783], ["Tl", "4e", 0.1395, 0.5655, 0.6044], ["Tl", "4e", 0.1523, 0.0771, 0.6179], ["Tl", "4e", 0.3253, 0.172, 0.9959], ["As", "4e", 0.2198, 0.708, 0.0045], ["As", "4e", 0.3701, 0.6871, 0.7456], ["As", "4e", 0.4038, 0.5538, 0.3561], ["As", "4e", 0.4217, 0.0559, 0.3955], ["Se", "4e", -0.0013, 0.6866, 0.7598], ["Se", "4e", 0.1511, 0.6946, 0.478], ["Se", "4e", 0.2209, 0.0631, 0.1636], ["Se", "4e", 0.2255, 0.5638, 0.1488], ["Se", "4e", 0.3423, 0.044, 0.8705], ["Se", "4e", 0.3464, 0.5432, 0.8877], ["Se", "4e", 0.4344, 0.1929, 0.5485], ["Se", "4e", 0.4402, 0.7145, 0.2153]], "relaxed_in": "r²SCAN+rVV10", "starting_structure": "a measured one from the Crystallography Open Database"}, "notes_on_the_results": {"notes": ["Band gap in GLLB-SC, by GPAW, on the structure that r²SCAN+rVV10 gave: 1.75 eV, direct, at a point near k = (0.5, 0.27, 0). Here k is in the reciprocal axes of the conventional cell.", "The Kohn–Sham levels lie 1.21 eV apart, and the derivative discontinuity raises the empty ones by 0.54 eV.", "Band gap in r²SCAN+rVV10 itself, by our DFT code in the ground state: 1.16 eV, direct, at a point near k = (0.5, 0.23, 0)."]}, "run_times": {"this_calculation": ["GPAW, GLLB-SC ground state and band-edge search (64 atoms, 8 k-points): 11 h on 32 vCPUs (Intel Xeon)."]}}